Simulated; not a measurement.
{"formula": "C34H20", "space_group": "C2", "property": "electric field gradients and quadrupole couplings", "method": {"name": "r²SCAN+rVV10", "program": "dft", "known_error": "In our tests on 74 crystals, 83 quadrupole couplings of various elements lay typically 10% from the measured ones, and within 25% four times in five, though small ones can be far off."}, "notes": ["The gradients are for atoms at rest. Vzz is the tensor's principal value of largest size. A coupling is the size of eQVzz/h, for the isotope's tabulated quadrupole moment Q (Stone, IAEA, INDC(NDS)-0833, 2021). A site's number counts its element's sites in the structure's order.", "Our tests had no ²H. Where water or a CH₃, NH₃ or NH₄ group turns, a measured coupling is an average, and can be far smaller.", "The remaining notes are on the crystal's structure and ground state.", "In a crystal of molecules, the gap in r²SCAN+rVV10 was typically 35 to 45% narrower than by G₀W₀ in our tests."], "caution": "Some of these results are doubtful; see the notes after them.", "structure": {"cell": {"a": 16.265, "b": 8.418, "c": 10.895, "beta": 128.51}, "sites": [["C", "4c", 0.0161, 0, 0.0748], ["C", "4c", 0.0399, 0.5406, 0.7266], ["C", "4c", 0.0463, 0.0996, 0.7802], ["C", "4c", 0.051, 0.5316, 0.3887], ["C", "4c", 0.0587, 0.9949, 0.8909], ["C", "4c", 0.1201, 0.1077, 0.7556], ["C", "4c", 0.1281, 0.0103, 0.2143], ["C", "4c", 0.1439, 0.8898, 0.9682], ["C", "4c", 0.1363, 0.5358, 0.1727], ["C", "4c", 0.1587, 0.524, 0.5218], ["C", "4c", 0.1694, 0.9051, 0.3397], ["C", "4c", 0.1944, 0.1259, 0.2257], ["C", "4c", 0.2084, 0.0079, 0.8399], ["C", "4c", 0.2008, 0.6342, 0.6443], ["C", "4c", 0.2172, 0.8954, 0.9428], ["C", "4c", 0.2099, 0.5225, 0.1719], ["C", "4c", 0.2252, 0.4097, 0.5313], ["H", "4c", 0.0202, 0.1801, 0.2832], ["H", "4c", 0.0728, 0.5457, 0.1773], ["H", "4c", 0.1207, 0.5479, 0.8267], ["H", "4c", 0.1116, 0.1942, 0.6745], ["H", "4c", 0.1186, 0.8172, 0.3344], ["H", "4c", 0.153, 0.8041, 0.05], ["H", "4c", 0.1506, 0.7257, 0.6356], ["H", "4c", 0.1622, 0.2116, 0.1321], ["H", "4c", 0.1942, 0.3257, 0.4364], ["H", "4c", 0.2165, 0.3146, -0.0053]], "relaxed_in": "r²SCAN+rVV10", "starting_structure": "a measured one from the Crystallography Open Database"}, "values": {"sites": {"C1": {"Vzz_1e21_V_per_m2": 1.97, "asymmetry": 0.47}, "C2": {"Vzz_1e21_V_per_m2": -2.41, "asymmetry": 0.04}, "C3": {"Vzz_1e21_V_per_m2": 2.97, "asymmetry": 0.1}, "C4": {"Vzz_1e21_V_per_m2": -2.55, "asymmetry": 0.03}, "C5": {"Vzz_1e21_V_per_m2": 2.67, "asymmetry": 0.4}, "C6": {"Vzz_1e21_V_per_m2": 2.81, "asymmetry": 0.21}, "C7": {"Vzz_1e21_V_per_m2": 2.6, "asymmetry": 0.44}, "C8": {"Vzz_1e21_V_per_m2": 3.11, "asymmetry": 0.11}, "C9": {"Vzz_1e21_V_per_m2": -2.57, "asymmetry": 0.03}, "C10": {"Vzz_1e21_V_per_m2": -1.96, "asymmetry": 0.92}, "C11": {"Vzz_1e21_V_per_m2": 2.93, "asymmetry": 0.11}, "C12": {"Vzz_1e21_V_per_m2": 2.89, "asymmetry": 0.12}, "C13": {"Vzz_1e21_V_per_m2": 1.96, "asymmetry": 0.98}, "C14": {"Vzz_1e21_V_per_m2": 2.84, "asymmetry": 0.23}, "C15": {"Vzz_1e21_V_per_m2": 2.77, "asymmetry": 0.24}, "C16": {"Vzz_1e21_V_per_m2": -2.42, "asymmetry": 0.03}, "C17": {"Vzz_1e21_V_per_m2": 2.92, "asymmetry": 0.21}, "H1": {"Vzz_1e21_V_per_m2": 2.87, "asymmetry": 0.07, "Vzz_axis": "towards a neighbouring C", "isotope": "2H", "quadrupole_coupling_size_MHz": 0.199, "highest_NQR_line_MHz": 0.152}, "H2": {"Vzz_1e21_V_per_m2": 3.09, "asymmetry": 0.01, "Vzz_axis": "towards a neighbouring C", "isotope": "2H", "quadrupole_coupling_size_MHz": 0.214, "highest_NQR_line_MHz": 0.16}, "H3": {"Vzz_1e21_V_per_m2": 3.21, "asymmetry": 0.01, "Vzz_axis": "towards a neighbouring C", "isotope": "2H", "quadrupole_coupling_size_MHz": 0.222, "highest_NQR_line_MHz": 0.167}, "H4": {"Vzz_1e21_V_per_m2": 2.86, "asymmetry": 0.06, "Vzz_axis": "towards a neighbouring C", "isotope": "2H", "quadrupole_coupling_size_MHz": 0.197, "highest_NQR_line_MHz": 0.151}, "H5": {"Vzz_1e21_V_per_m2": 2.84, "asymmetry": 0.06, "Vzz_axis": "towards a neighbouring C", "isotope": "2H", "quadrupole_coupling_size_MHz": 0.196, "highest_NQR_line_MHz": 0.15}, "H6": {"Vzz_1e21_V_per_m2": 2.8, "asymmetry": 0.07, "Vzz_axis": "towards a neighbouring C", "isotope": "2H", "quadrupole_coupling_size_MHz": 0.194, "highest_NQR_line_MHz": 0.148}, "H7": {"Vzz_1e21_V_per_m2": 2.87, "asymmetry": 0.06, "Vzz_axis": "towards a neighbouring C", "isotope": "2H", "quadrupole_coupling_size_MHz": 0.198, "highest_NQR_line_MHz": 0.152}, "H8": {"Vzz_1e21_V_per_m2": 2.89, "asymmetry": 0.07, "Vzz_axis": "towards a neighbouring C", "isotope": "2H", "quadrupole_coupling_size_MHz": 0.2, "highest_NQR_line_MHz": 0.153}, "H9": {"Vzz_1e21_V_per_m2": 2.86, "asymmetry": 0.07, "Vzz_axis": "towards a neighbouring C", "isotope": "2H", "quadrupole_coupling_size_MHz": 0.198, "highest_NQR_line_MHz": 0.152}, "H10": {"Vzz_1e21_V_per_m2": 2.84, "asymmetry": 0.06, "Vzz_axis": "towards a neighbouring C", "isotope": "2H", "quadrupole_coupling_size_MHz": 0.196, "highest_NQR_line_MHz": 0.15}}}, "ground_state": {"method": "r²SCAN+rVV10", "program": "dft", "energy_above_hull_meV_per_atom": 336, "magnetic_order": "none"}, "notes_on_the_results": {"notes": ["Where the asymmetry is near 1, Vzz's sign and axis say little.", "The remaining notes are on the crystal's structure and ground state.", "Its volume ends 8% smaller than in the measured structure from which it began. The calculation leaves out thermal and zero-point expansion."]}, "run_times": {"this_property": ["r²SCAN+rVV10 single point with electric field gradients (54 atoms, 72 k-points): 27 s on 16 vCPUs (AMD EPYC)."]}}